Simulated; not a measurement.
{"formula": "Tl2CuCdCl6", "space_group": "I4/m", "property": "magnetic ground state among collinear orders", "method": {"name": "r²SCAN+rVV10", "program": "dft", "known_error": "On insulators without a U in our tests, it told rightly whether a magnet has a net moment or is an antiferromagnet in 124 of 135, missed measured ordered moments by 0.4 μB on average, and gave an order to 9 of 22 that really have none. Its competing phases and elements may have used any of our builds. Put on one zero, their energies agreed within 0.13 meV per atom in nine of ten, but about one magnetic run in fifty ended in another state."}, "notes": ["The moments are spins alone, and a site's is that within a sphere whose radius is about 0.4 of its atom's shortest bond.", "A label such as Cl2 counts that element's sites, in the structure's order.", "The values with spin–orbit coupling rest on a further run, with no atom moved and the spins started along c. All the others leave it out.", "r²SCAN binds monovalent Cu in halides too weakly against divalent Cu and the metal, by 0.3 to 0.5 eV for each Cu atom in our tests against measurement. So it makes the real CuCl, CuBr and CuI unstable, and halides with less Cu too stable.", "Without a U, the gap in r²SCAN+rVV10 of a compound with moments on an open d shell can be several times too narrow."], "caution": "Some of these results are doubtful; see the notes after them.", "structure": {"cell": {"a": 6.786, "c": 10.789}, "sites": [["Tl", "4d", 0, 0.5, 0.25], ["Cu", "2a", 0, 0, 0], ["Cd", "2b", 0, 0, 0.5], ["Cl", "4e", 0, 0, 0.2652], ["Cl", "8h", 0.1712, 0.2895, 0]], "relaxed_in": "r²SCAN+rVV10", "starting_structure": "a calculated one from the Alexandria database"}, "values": {"magnetic_order": "antiferromagnetic", "kind_of_order_is_decided_in_this_method": true, "net_moment_μB_per_formula_unit": 0.0, "site_moments_μB": {"Cu": [0.56, -0.56], "Cl2": [0.07, -0.07]}, "with_spin_orbit": {"sizes_of_spin_moments_μB": {"Cu": 0.56}}, "without_it_on_the_same_k_points": {"sizes_of_spin_moments_μB": {"Cu": 0.56}}, "list_of_orders": [{"order": "the ground state's order (spins opposed in half of the Cu–Cu pairs at 6.79 Å and half at 7.22 Å)", "energy_meV_per_magnetic_atom": -3.5}, {"order": "spins opposed in all of the Cu–Cu pairs at 6.79 Å and half at 7.22 Å", "energy_meV_per_magnetic_atom": -3.0}, {"order": "parallel spins", "energy_meV_per_magnetic_atom": 0}, {"order": "spins opposed in none of the Cu–Cu pairs at 6.79 Å and all at 7.22 Å", "energy_meV_per_magnetic_atom": 3.7}]}, "ground_state": {"method": "r²SCAN+rVV10", "program": "dft", "energy_above_hull_meV_per_atom": 29}, "notes_on_the_results": {"notes": ["By their coarse meshes of k-points, the list's energies can be several meV off.", "Spins are opposed in half of the Cu–Cu pairs at 6.79 Å and in half at 7.22 Å. The spins form alternating (101) layers, 5.7 Å apart. With its spins parallel, the net moment is 1.00 μB per formula unit, which counts the spin outside the spheres too.", "This is the lowest state found from five collinear starts. The list's distances and energies, per Cu, are from rougher runs with fewer k-points, on the structure relaxed from parallel spins. With the two compared states relaxed and with the full k-points, this state lies 3.7 meV per Cu below parallel spins. The list leaves out the state without moments, which lies at +254."]}}